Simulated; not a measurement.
{"formula": "LiB6C", "space_group": "Amm2", "property": "surface energy and band edges", "of": {"face": "(0 1 0)", "termination": "Li, with 2 B at 0.33 Å beneath it as cut"}, "method": {"name": "r²SCAN on a slab, with HSE06 for the band edges that are marked so", "program": "dft", "known_error": "In our tests on ten faces, ionisation energies were on average 0.4 eV off in HSE06 and 0.8 in r²SCAN, and up to 1.1 and 1.7 too low (MgO), and seven faces' affinities 0.3 and 0.4 eV off on average, and up to 0.9 and 1.2; the surface energy is untested."}, "notes": ["The band edges are the crystal's own, and leave out the face's states in the gap.", "The cut breaks 15.1 Li–B (2.22 Å) and 7.6 B–B (1.76 Å) bonds per nm², for the two new faces together.", "The slab is bare and stoichiometric. A learned potential (PET-OMat) chose its cut and starting positions, from which r²SCAN relaxed it, with its middle held. A reconstruction may have been missed.", "The remaining notes are on the crystal's structure and ground state.", "The gap in r²SCAN is typically 20 to 30% too narrow, by our tests."], "values": {"surface_energy_J_per_m2": 2.33, "ionisation_energy_eV": 5.09, "electron_affinity_eV": 3.59, "ionisation_energy_hse06_eV": 5.36, "electron_affinity_hse06_eV": 3.29, "gap_at_face_eV": 0.32, "filled_surface_states_above_valence_top_eV": 1.18, "tensile_surface_stress_averaged_over_directions_N_per_m": -0.8, "outer_atoms_move_out_from_slab_middle_A": {"Li": 0.16}}, "structure": {"cell": {"a": 4.693, "b": 8.987, "c": 5.635}, "sites": [["Li", "4d", 0, 0.206, 0], ["B", "4c", 0.3171, 0, 0.0634], ["B", "4c", 0.3166, 0, 0.578], ["B", "4e", 0.5, 0.1694, 0.158], ["B", "4e", 0.5, 0.169, 0.4829], ["B", "8f", 0.1937, 0.0978, 0.3214], ["C", "4c", 0.146, 0, 0.8194]], "relaxed_in": "r²SCAN", "starting_structure": "a calculated one from the Materials Project", "slab": {"atoms": 80, "thickness_A": 22.5, "surface_cell": {"a": 4.69, "b": 5.64, "gamma": 90.0}}}, "ground_state": {"method": "r²SCAN", "program": "dft", "energy_above_hull_meV_per_atom": 0, "magnetic_order": "none"}, "run_times": {"this_property": ["The learned potential PET-OMat, first guess at the structure, which DFT may not use (16 atoms): 10 s on 4 vCPUs (Intel Xeon).", "The learned potential PET-OMat, screening and relaxations of candidate slabs, 3 runs (at most 128 atoms): from 3.6 min (1 face) to 13 min (12 faces) on 16 vCPUs (AMD EPYC), summing to 21 min.", "r²SCAN relaxation in a fixed cell, 2 runs (cell with vacuum): 42 s (48 atoms, 12 k-points, 6 steps) and 53 s (64 atoms, 9 k-points, 15 steps) on 4 vCPUs.", "r²SCAN relaxation in a fixed cell, 5 runs (cell with vacuum): from 16 s (48 atoms, 16 k-points, 6 steps) to 61 s (96 atoms, 49 k-points, 5 steps) on 16 vCPUs (AMD EPYC), summing to 2.7 min.", "r²SCAN relaxation in a fixed cell (64 atoms, 49 k-points, cell with vacuum, 7 steps): 5 s on one H100 GPU.", "r²SCAN single point, 5 runs: from 10 s (16 atoms, 120 k-points) to 59 s (16 atoms, 2,000 k-points) on 4 vCPUs, summing to 2.2 min.", "r²SCAN single point, 12 runs: from 11 s (48 atoms, 20 k-points, cell with vacuum) to 92 s (96 atoms, 100 k-points, cell with vacuum) on 16 vCPUs (AMD EPYC), summing to 8.1 min.", "r²SCAN single point with band energies (80 atoms, 30 k-points, bands at 28 k-points, cell with vacuum): 43 s on 16 vCPUs (AMD EPYC).", "r²SCAN single point with band energies, 2 runs (16 atoms, bands at 1 k-point): 5 s (64 k-points) and 8 s (105 k-points) on 4 vCPUs (AMD EPYC).", "HSE06 single point with band energies (16 atoms, 105 k-points, bands at 3 k-points): 15 s on 16 vCPUs (AMD EPYC).", "HSE06 single point, 3 runs (cell with vacuum): from 32 s (48 atoms, 12 k-points) to 66 s (64 atoms, 16 k-points) on 16 vCPUs, summing to 2.4 min.", "Together these used 9.6 vCPU-hours and 5 s of an H100.", "These runs were for 4 cuts of its faces together."]}}